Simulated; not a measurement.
{"property": "how strain changes a hop's barrier", "host": "quartz-type GeO2", "formula": "GeO2", "defect": "an interstitial F", "symbol": "F_i", "method": "Plane-wave PAW DFT, in a supercell of 126 sites with one k-point away from Γ, Gaussian smearing of 0.01 eV and no symmetry, at 0 K and without vibrations, dispersion or spin–orbit coupling. The starts are the lowest form and the highest saddle of the lowest path for long-range travel that a search with elastic bands had found in r²SCAN, without strain and with an older build. r²SCAN relaxed the atoms to 0.005 eV/Å without strain, and to 0.01 at each strain of the series. The saddle, to twice those forces, came from a minimum-mode search that tested its curvature and order once but not its ends, and was mostly followed by relaxations across that mode and our own Newton steps along it. HSE06 and PBEsol each moved the atoms again, without strain. Each method has its own lattice and elastic constants, and its cutoff's middle is 570 eV in r²SCAN, 510 eV in HSE06 and 510 eV in PBEsol. Each relaxed cell was searched for lower electronic states. A strained one starts from the unstrained structure and magnetic order, so another form may come lower under strain. Dipoles come from the stress less the perfect supercell's, averaged over the defect's own symmetry. Charged formation energies have Kumagai and Oba's correction, with r²SCAN's static permittivity and its slope in the strain. Their dipoles take the band edge's own slope, in place of the program's estimated offset. A barrier is a plain difference of energies.", "known_error": "This kind missed its check against measurements. The main methods missed five measured migration volumes, all small, by 93% of their mean size on average. Only one was in a host with a gap, germanium, where r²SCAN has the right sign but over twice the size. No saddle's anisotropy was checked. A migration volume can depend on the supercell's size, mostly in oxides and Ge. In r²SCAN a larger supercell changed 13 of 77 migration volumes by over 10% and 0.5 Å³, with a median of 19% among those. Ten of them were among the 32 in oxides, and two among the five in Ge.", "definitions": "Strain and stress are positive in tension. The conventional cell's a lies along x and its b in the plane of x and y, and tensors are listed as xx, yy, zz, yz, xz and xy. The elastic dipole is minus the formation energy's slope in the strain, with the atoms' chemical potentials fixed. The relaxation volume is that energy's slope in the pressure, where 1 Å³ is 6.24 meV/GPa. It's the crystal's change of volume at a fixed number of sites. An atom's listed neighbours are only its nearest, and may leave out bonds that are over about a tenth longer. A charged defect's values depend on where its electrons go, and have the Fermi level tied to the valence band's top unless they name the conduction band. Where a strain splits either edge, dipoles and slopes take its mean. The barrier is the saddle's energy over the lowest form's, which needn't lie beside it, and leaves out the defect's formation. The migration dipole is the saddle's less the mean over the lowest form's orientations, and a positive migration volume means that pressure raises the barrier. Under biaxial strain the crystal is a film on the named plane with a free face, and under uniaxial stress a bar along the named direction with free sides, both by linear elasticity. Slopes are for the printed orientation under each equivalent plane or direction. The series takes at each sign the one that lowers the energy most, as if the defect could turn, and does so for the form and the saddle separately, so it gives the easiest copy of this hop, which needn't be enough for long-range travel. The barrier's slopes hold only while a strain splits the lowest form's orientations by less than kT.", "notes": ["In its lowest form the added F has taken a site of O, and the lattice nearby has made room for the O that it ousted.", "Another saddle on the path lay within 0.15 eV of this one, and could become the highest under strain.", "Another form lay within 0.15 eV of the lowest, and could fall below it under strain.", "This charge needn't be the stable one at a given Fermi level.", "Without strain, one such path runs only along one line, or any equivalent one, and the search found none as low that spreads further."], "host_crystal": {"space_group": "P3_121", "a_b_c_Å": {"r²SCAN": [4.987, 4.987, 5.675], "HSE06": [5.066, 5.066, 5.698], "PBEsol": [4.989, 4.989, 5.691]}, "volume_per_atom_Å3": {"r²SCAN": 13.58, "HSE06": 14.07, "PBEsol": 13.63}, "bulk_modulus_GPa": {"r²SCAN": 40, "HSE06": 37, "PBEsol": 36}, "elastic_constants_in_r²SCAN_GPa": {"C11": 62, "C12": 24, "C13": 25, "C33": 111, "C44": 34, "C66": 19}, "band_gap_eV": {"r²SCAN": 4.22, "HSE06": 5.51, "PBEsol": 3.38}, "gap_under_pressure_meV_per_GPa": {"r²SCAN": 41.7, "HSE06": 56.0, "PBEsol": 31.1}}, "lowest_form": {"charge": 1, "net_spin_μB": 0, "structure_in_r²SCAN": {"point_group_within_0.1_Å": "1", "in_words": "One F has 2 Ge at 1.88 to 1.89 Å, and lies 0.44 Å from a site of O, which in the perfect crystal has 2 neighbours at a mean 1.75 Å. One O has 1 O at 1.52 Å, 1 Ge at 1.84 Å and 1 Ge at 2.00 Å, and lies 0.63 Å from a site of O, which in the perfect crystal has 2 neighbours at a mean 1.75 Å. One O lies between the sites, with 1 O at 1.52 Å and 1 Ge at 1.77 Å. The host's other largest moves are Ge by 0.44 Å, Ge by 0.37 Å and O by 0.30 Å.", "nearest_atoms_Å": ["O -1.50 0.47 0.41", "O -0.01 0.69 0.29", "F 1.51 -1.16 -0.70", "Ge -0.27 -1.03 -0.07", "Ge -2.17 1.07 2.02", "Ge 2.51 -1.62 -2.22", "O -3.13 -0.27 2.52"]}, "Bader_charges_and_volumes_in_r²SCAN": "F -0.76 e and 13.9 Å³; O -0.74 e and 12.0 Å³; O -0.58 e and 13.7 Å³; the perfect host's Ge +2.56 e and 7.6 Å³; the perfect host's O -1.28 e and 16.6 Å³", "elastic_dipole_eV": {"r²SCAN": [1.5, 2.1, 2.0, 0.7, 0.0, 0.9], "HSE06": [1.4, 2.1, 2.1, 1.0, -0.3, 0.5], "PBEsol": [1.5, 2.1, 2.0, 0.6, 0.1, 0.9]}, "relaxation_volume_Å3": {"r²SCAN": 7.3, "HSE06": 7.7, "PBEsol": 8.2}, "relaxation_volume_with_the_Fermi_level_at_the_conduction_band_Å3": {"r²SCAN": 14.0, "HSE06": 16.7, "PBEsol": 13.2}}, "saddle": {"charge": 1, "net_spin_μB": 0, "structure_in_r²SCAN": {"point_group_within_0.1_Å": "2", "in_words": "One F lies between the sites, with 2 O at 1.78 Å. The host's other largest moves are O by 0.30 Å.", "nearest_atoms_Å": ["F 0.00 0.00 0.00", "O -0.63 -0.14 -1.66", "O 0.43 0.48 1.66"]}, "Bader_charges_and_volumes_in_r²SCAN": "F -0.22 e and 11.4 Å³", "elastic_dipole_eV": {"r²SCAN": [3.3, 1.2, 4.7, 1.6, 2.7, 1.8], "HSE06": [2.9, 1.0, 3.3, 1.3, 2.2, 1.7], "PBEsol": [3.0, 1.3, 4.4, 1.4, 2.4, 1.5]}, "relaxation_volume_Å3": {"r²SCAN": 10.8, "HSE06": 9.5, "PBEsol": 11.2}, "relaxation_volume_with_the_Fermi_level_at_the_conduction_band_Å3": {"r²SCAN": 17.4, "HSE06": 18.4, "PBEsol": 16.2}}, "hop": {"largest_moves_between_its_ends": "F by (0.0, 0.0, 1.0) Å", "barrier_eV": {"r²SCAN": 1.02, "HSE06": 1.45, "PBEsol": 0.82}, "migration_dipole_eV": {"r²SCAN": [1.5, -0.6, 2.7, 1.6, 2.7, 1.8], "HSE06": [1.2, -0.7, 1.2, 1.3, 2.2, 1.7], "PBEsol": [1.2, -0.6, 2.4, 1.4, 2.4, 1.5]}, "migration_volume_Å3": {"r²SCAN": 3.5, "HSE06": 1.7, "PBEsol": 3.0}, "slopes_of_the_barrier": {"meV_per_%_of_biaxial_strain": {"(0 0 1)": {"r²SCAN": 3, "HSE06": 1, "PBEsol": 4}}, "meV_per_%_of_strain_under_uniaxial_stress": {"[1 0 0], [1 1 0]": {"r²SCAN": -13, "HSE06": -13, "PBEsol": -10}, "[0 1 0]": {"r²SCAN": 28, "HSE06": 27, "PBEsol": 25}}}, "classical_rates_with_an_assumed_prefactor_of_1e13_per_s": {"at_400_°C": {"log10_of_hops_per_s": {"r²SCAN": 5.4, "HSE06": 2.2, "PBEsol": 6.8}, "factor_at_1_GPa_of_pressure": {"r²SCAN": 0.69, "HSE06": 0.83, "PBEsol": 0.72}, "range_of_the_methods_in_decades": 4.7}}}, "agreement_of_the_methods": "Each of the defect's volumes and slopes has 3 methods. Of the 7 that aren't close to zero, they agree on every sign, and their range is a median 16% of the largest size.", "series_in_r²SCAN": {"hydrostatic_pressure": {"volume_change_%": [-1.5, 0.0, 1.5], "pressure_GPa": [0.62, 0.0, -0.58], "lowest_form": {"mean_distance_from_F_to_its_2_nearest_Ge_Å": [1.883, 1.884, 1.886]}, "saddle": {"mean_distance_from_F_to_its_2_nearest_O_Å": [1.776, 1.778, 1.78]}, "barrier_eV": [1.033, 1.019, 1.007]}, "biaxial_strain_on_(0 0 1)": {"strain_%": [-2.0, -1.0, 0.0, 1.0, 2.0], "stress_GPa": [-1.6, -0.77, 0.0, 0.72, 1.4], "volume_change_per_unit_strain": 1.54, "lowest_form": {"mean_distance_from_F_to_its_2_nearest_Ge_Å": [1.882, 1.883, 1.884, 1.886, 1.887]}, "saddle": {"mean_distance_from_F_to_its_2_nearest_O_Å": [1.78, 1.778, 1.778, 1.778, 1.778]}, "barrier_eV": [1.009, 1.015, 1.019, 1.021, 1.022]}, "uniaxial_stress_along_[1 0 0]_unless_another_is_named": {"strain_%": [-1.0, 0.0, 1.0], "stress_GPa": [-0.51, 0.0, 0.51], "volume_change_per_unit_strain": 0.52, "lowest_form": {"direction": ["[0 1 0]", null, "[1 1 0]"], "mean_distance_from_F_to_its_2_nearest_Ge_Å": [1.884, 1.884, 1.885]}, "saddle": {"direction": ["[0 1 0]", null, "[1 0 0]"], "mean_distance_from_F_to_its_2_nearest_O_Å": [1.778, 1.778, 1.778]}, "barrier_eV": [0.999, 1.019, 1.019]}}, "run_times": ["r²SCAN relaxation and search for lower states of the perfect supercell, in the DFT code (126 atoms): 163 s on 8 vCPUs (AMD EPYC).", "r²SCAN relaxation and search for lower states, in the DFT code (127 atoms): 161 s on 8 vCPUs (AMD EPYC 9755).", "r²SCAN relaxations and searches for lower states under strain of the perfect supercell, in the DFT code, 5 runs (126 atoms): 282 to 510 s each on 8 vCPUs (AMD EPYC).", "r²SCAN relaxations and searches for lower states under strain, in the DFT code (127 atoms): 1,058 s on 8 vCPUs (AMD EPYC 9755).", "r²SCAN saddle search and search for lower states, in the DFT code (127 atoms): 1,051 s on 8 vCPUs (AMD EPYC 9755).", "r²SCAN saddle searches and searches for lower states under strain, in the DFT code (127 atoms): 2,292 s on 8 vCPUs (AMD EPYC 9755).", "HSE06 relaxation and search for lower states of the perfect supercell, in the DFT code (126 atoms): 28 s on one H200.", "HSE06 relaxation and search for lower states, in the DFT code (127 atoms): 26 s on one H100.", "HSE06 saddle search and search for lower states, in the DFT code (127 atoms): 109 s on one H100.", "PBEsol relaxation and search for lower states of the perfect supercell, in the DFT code (126 atoms): 83 s on 8 vCPUs (AMD EPYC).", "PBEsol relaxation and search for lower states, in the DFT code (127 atoms): 108 s on 8 vCPUs (AMD EPYC 9755).", "PBEsol saddle search and search for lower states, in the DFT code (127 atoms): 192 s on 8 vCPUs (AMD EPYC 9755)."]}